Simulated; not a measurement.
{"formula": "Fe4Nb2O9", "space_group": "Cc", "property": "magnetic ground state among collinear orders", "method": {"name": "r²SCAN+U (U = 2.5 eV on Fe)", "program": "dft", "known_error": "On oxides and halides with a U in our tests, it told rightly whether a magnet has a net moment or is an antiferromagnet in 158 of 184, missed measured ordered moments by 0.3 μB on average, and gave an order to 10 of 11 that really have none. Its competing phases and elements may have used any of our builds. Put on one zero, their energies agreed within 0.13 meV per atom in nine of ten, but about one magnetic run in fifty ended in another state."}, "notes": ["The moments are spins alone, and a site's is that within a sphere whose radius is about 0.4 of its atom's shortest bond.", "A label such as Fe4 counts that element's sites, in the structure's order.", "In our tests on oxides, the gap in r²SCAN with a U missed measured ones by 0.5 eV on average, and was about as often too wide as too narrow.", "With a U, an order of the d orbitals can distort a crystal far more than it really does."], "caution": "Some of these results are doubtful; see the notes after them.", "structure": {"cell": {"a": 9.058, "b": 5.233, "c": 14.249, "beta": 90.03}, "sites": [["Fe", "4a", 0, 0.0045, 0], ["Fe", "4a", 0.0044, 0.0156, 0.7069], ["Fe", "4a", 0.3329, 0.0063, 0.8861], ["Fe", "4a", 0.3361, 0.0196, 0.679], ["Nb", "4a", 0.1633, 0.4876, 0.0502], ["Nb", "4a", 0.1701, 0.4782, 0.3353], ["O", "4a", 0.0032, 0.3251, 0.2774], ["O", "4a", 0.0063, 0.3321, 0.6122], ["O", "4a", 0.0194, 0.3671, 0.9406], ["O", "4a", 0.1567, 0.1642, 0.1074], ["O", "4a", 0.1619, 0.2063, 0.4457], ["O", "4a", 0.1879, 0.1893, 0.7789], ["O", "4a", 0.3037, 0.3678, 0.9422], ["O", "4a", 0.3264, 0.3024, 0.2776], ["O", "4a", 0.3372, 0.3697, 0.6037]], "relaxed_in": "r²SCAN+U (U = 2.5 eV on Fe)", "starting_structure": "a calculated one from the Materials Project"}, "values": {"magnetic_order": "ferrimagnetic", "kind_of_order_is_decided_in_this_method": true, "net_moment_μB_per_formula_unit": 0.0, "site_moments_μB": {"Fe4": 3.43, "Fe2": -3.42, "Fe3": 3.38, "Fe1": -3.38, "O6": 0.03}, "list_of_orders": [{"order": "the ground state's order (spins opposed in none of the Fe3–Fe4 pairs at 2.95 Å, none of the Fe1–Fe2 pairs at 2.95 Å, all of the Fe2–Fe4 pairs at 3.02 Å and all of the Fe2–Fe3 pairs at 4.00 Å)", "energy_meV_per_magnetic_atom": -12.2}, {"order": "spins opposed in all of the Fe3–Fe4 pairs at 2.95 Å, all of the Fe1–Fe2 pairs at 2.95 Å, none of the Fe2–Fe4 pairs at 3.02 Å and all of the Fe2–Fe3 pairs at 4.00 Å", "energy_meV_per_magnetic_atom": -11.6}, {"order": "spins opposed in none of the Fe3–Fe4 pairs at 2.95 Å, half of the Fe1–Fe2 pairs at 2.95 Å, half of the Fe2–Fe4 pairs at 3.02 Å and half of the Fe2–Fe3 pairs at 4.00 Å", "energy_meV_per_magnetic_atom": -11.4}, {"order": "parallel spins", "energy_meV_per_magnetic_atom": 0}]}, "ground_state": {"method": "r²SCAN+U", "program": "dft", "energy_above_hull_meV_per_atom": 0}, "notes_on_the_results": {"notes": ["By their coarse meshes of k-points, the list's energies can be several meV off.", "The crystal's relaxation began in space group P-3c1 with 30 atoms in the primitive cell, and didn't keep that symmetry.", "The lowest calculated mixture of competing phases rests on the fitted energy of Fe, with which that metal's compounds are usually off by 0.1 eV for each of its atoms, and seldom by over 0.3. Alloys and other metal-rich compounds of Fe are left out in r²SCAN+U, and one of them might lower the mixture.", "Its opposed Fe moments are equal, as in an antiferromagnet, and it counts as ferrimagnetic only because no symmetry relates their sites. Spins are parallel out to 2.95 Å, and opposed in all of the Fe2–Fe4 pairs at 3.03 Å and in all at 3.07 Å.", "This is the lowest state found from 67 collinear starts. The list's distances and energies, per Fe, are from rougher runs with fewer k-points, on the structure relaxed from parallel spins. With the two compared states relaxed and with the full k-points, this state lies 12.9 meV per Fe below parallel spins. The list leaves out further states, from −11.3 up.", "The electrons with a U may settle in several states, and this is the lowest that a search found in this cell. The orbitals with a U have less symmetry than the starting structure, and the atoms were free to follow. A run that starts from free atoms' orbitals, with high parallel spins, ends instead in a metal. That lies 78 meV per atom above the lowest state that a search of the orbitals finds, with both on a starting guess that a learned potential had relaxed and DFT hadn't."]}}